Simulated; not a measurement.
{"formula": "ZnSe", "space_group": "F-43m", "property": "an insulator's gap by self-consistent GW, with excitons in the screening", "method": {"name": "QSGW with the vertex, starting from the crystal as relaxed in r²SCAN", "program": "VASP 6.6.1; our DFT code", "as_run": ["QSGW with the vertex, by VASP on top of our DFT code's G₀W₀, on the structure that r²SCAN relaxed in our DFT code, without spin–orbit coupling or phonons. Starting from HSE06, the levels and orbitals are iterated in both G and the screening, first plainly and then with the attraction between electrons and holes in the screening."], "by_quantity": ["band gap, least direct gap: QSGW with the vertex"], "in_general": "Quasiparticle self-consistent GW, with a vertex that adds the attraction between electrons and holes to its screening, and so removes most of plain QSGW's excess. A like method missed measured gaps by 0.3 eV on average over 101 crystals (Großmann and colleagues, 2025). Spin–orbit coupling and phonons, which both narrow gaps, are left out. Our DFT code calculates the first step and VASP the further cycles. Our own scripts extrapolate the first step in plane waves and k-points, add the cycles' change, corrected for their coarse mesh, and interpolate onto denser bands.", "caveats": ["The vertex's step is from 27 k-points, with 9 filled bands and 41 empty ones. The numerical error is about ±0.12 eV, its largest part from the vertex's bands and cycles."]}, "notes": ["QSGW with the vertex, by VASP on top of our DFT code's G₀W₀, on the structure that r²SCAN relaxed in our DFT code, without spin–orbit coupling or phonons. Starting from HSE06, the levels and orbitals are iterated in both G and the screening, first plainly and then with the attraction between electrons and holes in the screening.", "The attraction between electrons and holes makes the electrons screen more strongly, and that is what narrows the gap."], "structure": {"cell": {"a": 5.666}, "sites": [["Zn", "4a", 0, 0, 0], ["Se", "4c", 0.25, 0.25, 0.25]], "relaxed_in": "r²SCAN", "starting_structure": "a measured one from the Crystallography Open Database"}, "values": {"band_gap_by_QSGW_with_the_vertex_in_eV": 3.0, "least_direct_gap_by_QSGW_with_the_vertex_in_eV": 3.0}, "notes_on_the_results": {"notes": ["Band gap by QSGW with the vertex: 3.00 eV, direct, at Γ.", "Between the two edge states HSE06 gives a gap of 2.43 eV, one step of GW from it gives 3.01, QSGW gives 3.36 and QSGW with the vertex gives 3.00."], "on_the_method": {"uncertainty_of_the_calculation": {"band gap": "0.12 eV"}}}, "run_times": {"this_calculation": ["Our DFT code, G₀W₀@HSE06 quasiparticle energies with their ground state, 2 runs (2 atoms, 117 bands, 100 eV screening cutoff): 15 s (4×4×4 k-mesh) and 34 s (5×5×5 k-mesh) on 4 vCPUs (Intel Xeon).", "Our DFT code, G₀W₀@r²SCAN quasiparticle energies with their ground state, 4 runs (2 atoms, 2×2×2 k-mesh): from 2 s (117 bands, 100 eV screening cutoff) to 1.9 min (1,536 bands, 600 eV screening cutoff) on 4 vCPUs (Intel Xeon), summing to 2.7 min.", "Our DFT code, r²SCAN single point with band energies, 2 runs (2 atoms, 6×6×6 k-mesh): 1 s (bands at 4 k-points) and 1 s (bands at 3 k-points) on 4 vCPUs (Intel Xeon)."]}}